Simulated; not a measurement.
{"formula": "Nb4Ni2C", "space_group": "Fd-3m", "property": "plasma frequency and Fermi velocity", "method": {"name": "r²SCAN", "program": "The DFT code and BoltzTraP2 26.3.1", "known_error": "In our tests on 28 metals, its plasma frequencies missed the measured ones by 13% in the median and were mostly too high, most of all in the magnets Fe and FeSn, at 1.7 and 2.6 times the measured."}, "notes": ["BoltzTraP2 interpolated the bands from 145 irreducible k-points. The sums over the Fermi surface are at 300 K, without spin–orbit coupling. The plasma frequency is Drude's, unscreened. All electrons are taken to have one mean free path λ, which isn't calculated. Correlations that make electrons heavier are left out."], "structure": {"origin_choice": 2, "cell": {"a": 11.66}, "sites": [["Nb", "16c", 0, 0, 0], ["Nb", "48f", 0.4414, 0.125, 0.125], ["Ni", "32e", 0.2038, 0.2038, 0.2038], ["C", "16d", 0.5, 0.5, 0.5]], "relaxed_in": "r²SCAN", "starting_structure": "a calculated one from the Materials Project"}, "values": {"plasma_frequency_eV": 1.56, "rms_fermi_velocity_1e5_m_per_s": 1.11, "resistivity_times_mean_free_path_1e-16_ohm_m2": 26.6}, "ground_state": {"method": "r²SCAN", "program": "dft", "energy_above_hull_meV_per_atom": 0, "magnetic_order": "none"}, "notes_on_the_results": {"notes": ["On their own k-mesh, these sums have 1.07 states per eV and atom at the Fermi level."]}, "run_times": {"this_property": ["r²SCAN single point with band energies, 7 runs (28 atoms, 5×5×5 k-mesh): from 11 s (bands at 29 k-points) to 73 s (bands at 320 k-points) on 16 vCPUs (AMD EPYC), summing to 4.8 min.", "BoltzTraP2, band interpolation and Boltzmann transport, 4 runs (28 atoms, 20 bands): from 5 s (56 irreducible k-points) to 6 s (29 irreducible k-points) on 4 vCPUs (AMD EPYC), summing to 22 s.", "Together these used 78 vCPU-minutes."]}}